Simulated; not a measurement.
{"formula": "Fe4Ni7Cu", "space_group": "P-1", "property": "magnetocrystalline anisotropy and orbital moments", "method": {"name": "r²SCAN with spin–orbit coupling, in the projected form, by second variation, summed by tetrahedra, without the spins' canting", "program": "dft", "known_error": "On 20 ferromagnetic metals in our tests, given their measured structures and orders, it had the measured easy direction for 16 and the anisotropy constant within a factor of two for 10, but another order can reverse its sign. r²SCAN has no unique form for spins that can tilt. On 60 random magnets with small cells, in the DFT code but with smearing, older PAW data and coarser k-meshes, the spin–orbit part in its multicollinear form, which we trust less, differed from the projected form's by a median of 21%, and had the other sign for 6."}, "notes": ["The anisotropy field is 2K/M, the magnetic hardness is √(K/μ₀M²), and the bound on the energy product is for a coercivity as large as that field.", "The anisotropy is for 0 K, and includes the dipolar energy. We haven't tested the orbital moments against measurements.", "An element's sites are numbered as they come in the structure.", "The remaining notes are on the crystal's structure and ground state.", "r²SCAN puts the magnetic metals Cr, Fe and Co too low in energy beside many of their compounds, so one that has been made can seem unstable, most of all where that element is among its competing phases.", "r²SCAN can give a metal moments that are too large, or that the real one lacks, and can choose the wrong order."], "structure": {"cell": {"a": 4.368, "b": 4.98, "c": 6.569, "alpha": 78.55, "beta": 71.9, "gamma": 89.77}, "sites": [["Fe", "2i", 0.1791, 0.9243, 0.3287], ["Fe", "2i", 0.3237, 0.3383, 0.6669], ["Ni", "1a", 0, 0, 0], ["Ni", "2i", 0.1691, 0.4162, 0.3377], ["Ni", "2i", 0.3294, 0.8364, 0.6641], ["Ni", "2i", 0.4996, 0.2505, 0.9965], ["Cu", "1c", 0, 0.5, 0]], "relaxed_in": "r²SCAN", "starting_structure": "a calculated one from the Alexandria database"}, "values": {"anisotropy_constant_MJ_per_m3": 0.21, "anisotropy_energy_meV_per_magnetic_atom": 0.016, "easy_axis": "[0.08 1 −0.40]", "hard_axis": "[1 −0.04 −0.27]", "direction_is_clear_of_the_k_point_error": true, "anisotropy_field_T": 0.36, "magnetic_hardness_parameter": 0.35, "bound_on_the_energy_product_kJ_per_m3": 318, "spin_magnetisation_T": 1.46, "orbital_moments_μB": {"spins along [0.08 1 −0.40]": {"Fe1": 0.057, "Fe2": 0.055, "Ni1": 0.048, "Ni2": 0.051, "Ni3": 0.049, "Ni4": 0.053, "Cu": 0.003}, "spins along [0.26 0.47 1]": {"Fe1": 0.053, "Fe2": 0.055, "Ni1": 0.051, "Ni2": 0.049, "Ni3": 0.051, "Ni4": 0.047, "Cu": 0.005}}}, "ground_state": {"method": "r²SCAN", "program": "dft", "energy_above_hull_meV_per_atom": 78, "magnetic_order": "ferromagnetic"}, "notes_on_the_results": {"notes": ["Spin–orbit coupling is added to the collinear state by second variation. In r²SCAN the spin moments within atomic spheres are Fe1 3.04, Fe2 3.01, Ni1 0.79, Ni2 0.77, Ni3 0.77, Ni4 0.75, Cu 0.07 μB. The magnetic atoms are taken to be those of Fe1, Fe2, Ni1, Ni2, Ni3 and Ni4.", "The easiest direction is [0.08 1 −0.40]. Spins along [0.26 0.47 1] cost 0.0160 meV per magnetic atom more, and along [1 −0.04 −0.27], the hardest, 0.0332. The barrier between the first two is K = 0.212 MJ/m³, to within about 0.019 from the k-points and how they are summed.", "In meV per magnetic atom, the energy along [0.26 0.47 1] less that along [0.08 1 −0.40] is made of +0.0120 from spin–orbit coupling in second variation with smearing, +0.0010 from removing the smearing and +0.0030 from the dipolar fields between the atoms (without a sample's shape). Half the change in each element's spin–orbit energy is Fe +0.0068, Ni +0.0060, Cu −0.0008. That splits what two elements cause together equally between them, and would add up to the first part if second order were exact.", "Orbital moments are means over a site's atoms, projected on orthogonalised (Löwdin) atomic orbitals, in second variation, and positive where parallel to the atom's spin.", "The dipolar part is summed over the spin density of the run without spin–orbit coupling. It leaves out each atom's field on itself, taking an atom to be all the points that lie nearest to it.", "In its projected form, r²SCAN sees the spin density only along the direction that is being tested, so a tilt of the spins away from that direction has no exchange field. Symmetry lets the spins cant when they lie along some of these directions. The projected form leaves out the energy of that canting, which can exceed the whole anisotropy, and reverse its sign.", "The finest k-mesh has 2,560 points. The directions' energies are summed on it by tetrahedra, which have no smearing but converge more slowly with the k-mesh. The density, the spin and orbital moments and the elements' shares have a Gaussian smearing of 0.1 eV. The PAW data and the cutoff, of 561 eV, are the defaults of the DFT code."]}, "run_times": {"this_property": ["r²SCAN single point (12 atoms, 320 k-points, spin-polarised): 32 s on 16 vCPUs (Intel Xeon).", "NumPy and SciPy, dipolar sum over the spin density: 3 s on 16 vCPUs (Intel Xeon).", "r²SCAN single point with force-theorem magnetic anisotropy, continued from the converged state (12 atoms, 320 k-points, 2,560-point k-mesh for the non-self-consistent bands, spin-polarised): 29 min on 16 vCPUs (Intel Xeon).", "Together these used 7.9 vCPU-hours."]}}